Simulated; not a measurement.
{"property": "migration barrier, by several methods", "host": "GaN", "host_structure": "wurtzite", "defect": "interstitial Zn", "charge": 2, "unpaired_electrons": 0, "definition": "The highest point of the lowest path that was found on which the guest can travel without end in at least one direction, counted from the defect's lowest form (a form is a relaxed local minimum), at a fixed charge and spin. As for diffusion in equilibrium, the path needn't pass through that form, though a guest that starts there has to get out of it first. The guest may take a host atom's site while that atom stays beside it (within 3.3 Å for the lowest form, unless the path has a lower one, and about 4.7 Å on the way, or 0.3 Å more in the larger cell). It leaves out the energy to form the defect, and any trapping at others. That path is r²SCAN's, for travel within the (0 0 1) plane. A rough first look in r²SCAN tried the charges +2 and 0. This one was taken as the lowest of those over part of the gap. It needn't be the stable one at a given Fermi level.", "in_every_method": "The structures are r²SCAN's, in fixed supercells on the host's r²SCAN lattice, and the other methods' values are at those. A method shares the doubts of those that it builds on. There is no zero-point, thermal or spin–orbit term, and the two functionals have no added dispersion term. The values are for supercells with no spin polarisation, and a state with opposite moments on two parts of the defect can be lower. A charged cell has a uniform background, and no correction, which would nearly cancel in a barrier.", "check_against_measurements": "Only the two functionals were set against measurements of anything like this defect. The search can miss a lower form or path, which no later method would mend, and a measured barrier can include trapping or be along a harder direction.", "methods": [{"method": "r²SCAN", "program": "dft", "how": "Plane-wave PAW DFT, on the host's r²SCAN lattice, with the supercell fixed and all atoms free. Forms were relaxed from many starts and joined by climbing-image elastic bands, in r²SCAN at 420 eV, in 96 sites with one mean-value k-point. The search then went on from its low forms and hops in 300 sites with one mean-value k-point. In all it took 72 relaxations and 36 bands in r²SCAN. r²SCAN's barrier is from single points on the deciding structures, at 520 eV with 2×2×2 k-points. Those runs were made earlier, and aren't among the times below.", "known_error": "It missed 10 loosely measured barriers of interstitials, most in nitrides, by 0.43 eV on average (at worst 1.15 too low).", "barrier_eV": 1.08}, {"method": "HSE06", "program": "dft", "how": "r²SCAN's value, plus the change from r²SCAN to HSE06 in self-consistent single points, in 96 sites at 520 eV with one mean-value k-point.", "known_error": "With its own structures it did about as well as r²SCAN on those.", "barrier_eV": 1.14}, {"method": "RPA+ on r²SCAN's orbitals", "program": "dft", "how": "r²SCAN's value, plus the change from r²SCAN to exact exchange with random-phase correlation and a local short-range correction, evaluated once on r²SCAN's orbitals. That is for the whole cell of 96 sites at 500 eV, without the cores' correlation, at the one k-point (½, ½, 0).", "known_error": "It wasn't checked on this sort of defect, and was no nearer than r²SCAN to other guests' measured barriers. Another k-point moved its change by up to 0.24 eV in a test with a small gap, and by 0.03 or less in four others.", "barrier_eV": 1.23, "each_run_with_its_scf": ["29.6 minutes on 32 vCPUs, with 29 GiB", "27.9 minutes on 32 vCPUs, with 29 GiB"]}, {"method": "RPA+ on HSE06's orbitals", "program": "dft", "how": "HSE06's value, plus the change from HSE06 to exact exchange with random-phase correlation and a local short-range correction, evaluated once on HSE06's orbitals. That is for the whole cell of 96 sites at 500 eV, without the cores' correlation, at the one k-point (½, ½, 0).", "known_error": "It wasn't checked on this sort of defect, and was no nearer than r²SCAN to other guests' measured barriers. Other k-points moved its change by up to 0.05 eV in five hops in Si and Ge.", "barrier_eV": 1.23, "each_run_with_its_scf": ["37.3 minutes on 32 vCPUs, with 37 GiB", "36.0 minutes on 32 vCPUs, with 37 GiB"]}, {"method": "CCSD(T) embedded in RPA+", "program": "dft", "how": "The value in RPA+ on HSE06's orbitals, plus the change when coupled cluster with singles, doubles and perturbative triples replaces it for 68 electrons on and around 1 Zn, 1 Ga and 6 N, in the same cell and at the same k-point. It keeps about 8 to 11 virtual natural orbitals for each occupied one, with an MP2 correction for more. The rest of the crystal stays in RPA+.", "known_error": "It wasn't checked on this sort of defect, and was no nearer than r²SCAN to other guests' measured barriers. A larger region or more virtual orbitals moved it by up to 0.03 eV in five simple closed-shell hops.", "barrier_eV": 1.21, "each_run_with_its_scf_and_rpa": ["88.5 minutes on 32 vCPUs, with 42 GiB", "83.6 minutes on 32 vCPUs, with 42 GiB"]}], "warnings_in_those_runs": {"correlation_precision": "With these settings, the correlated method runs partly below double precision."}, "structures": {"about": "r²SCAN's places in the smaller cell, in Å, of the atoms near the change, at the minimum and then at the saddle, where like atoms are paired by nearness. The saddle needn't lie beside the minimum, so the arrows needn't show a single hop, and an atom's periodic image may be nearer to the guest than the place that is shown. A star marks CCSD(T)'s region.", "unit_cell_ang": [[3.183, 0.0, 0.0], [-1.591, 2.757, 0.0], [0.0, 0.0, 5.183]], "supercell_ang": [[0.0, 0.0, -10.367], [9.549, -5.513, 0.0], [-9.549, -5.513, 0.0]], "atoms": ["Zn* 0.00 0.00 0.00 → -0.19 -1.28 0.21", "Ga* 0.00 -1.97 1.58 → 0.66 -2.31 2.01", "N* 0.00 -1.85 3.47 → 0.06 -1.87 3.67", "N* -1.58 -0.91 0.82 → -1.89 -0.75 0.66", "N* 0.00 -3.71 0.83 → 0.06 -3.69 0.85", "N* 1.58 -0.91 0.82 → 1.64 -0.97 0.86", "N* 0.00 1.82 0.82 → 0.00 1.80 0.83", "N* 0.00 -1.82 -1.75 → -0.02 -1.80 -1.73", "Ga -1.73 -1.00 -1.27 → -1.89 -0.78 -1.33", "Ga 0.00 2.00 -1.27 → -0.01 1.84 -1.13", "Ga 1.73 -1.00 -1.27 → 1.73 -0.89 -1.28", "Ga 1.71 0.98 1.58 → 1.60 0.92 1.50", "Ga -1.70 0.98 1.58 → -1.65 0.98 1.46", "N -1.57 0.91 -1.75 → -1.62 1.01 -1.84", "N 1.58 0.91 -1.75 → 1.60 0.94 -1.75", "Ga 1.60 -4.61 1.47 → 1.66 -4.72 1.45", "Ga 0.00 -3.70 4.08 → -0.02 -3.77 4.22", "Ga 3.20 -1.85 1.47 → 3.32 -1.86 1.47", "Ga 0.00 -3.68 -1.12 → 0.01 -3.70 -1.16", "Ga 1.60 -0.93 4.08 → 1.66 -0.86 4.19", "N 1.59 -4.60 3.41 → 1.58 -4.58 3.42", "N 3.18 -1.84 3.41 → 3.17 -1.84 3.42", "Ga -1.60 -4.61 1.47 → -1.58 -4.59 1.49", "N 3.17 -3.67 0.82 → 3.19 -3.69 0.83", "Ga -1.60 -0.93 4.08 → -1.61 -0.91 4.05", "Ga -3.20 -1.85 1.47 → -3.23 -1.84 1.46"]}, "run_times": ["r²SCAN single point, in the DFT code, 2 runs (97 atoms): 11 to 13 s each on 16 vCPUs (AMD EPYC).", "HSE06 single point, in the DFT code, 2 runs (97 atoms): 54 to 61 s each on 16 vCPUs (AMD EPYC).", "RPA+ single point on r²SCAN's orbitals, in the DFT code, 2 runs (97 atoms): 1,676 to 1,780 s each on 32 vCPUs (AMD EPYC).", "RPA+ single point on HSE06's orbitals, in the DFT code, 2 runs (97 atoms): 2,159 to 2,241 s each on 32 vCPUs (AMD EPYC).", "CCSD(T) within RPA+ single point on HSE06's orbitals, in the DFT code, 2 runs (97 atoms): 5,018 to 5,315 s each on 32 vCPUs (AMD EPYC)."]}